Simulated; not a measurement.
{"formula": "La4AuO7", "space_group": "C2/m", "property": "orbital make-up of the electronic states", "method": {"name": "r²SCAN, with Löwdin's projections of the states", "program": "our DFT code", "known_error": "In our tests on 61 crystals, our DFT code and VASP agreed within 0.05 eV on a centre and 1 point on a share nine times in ten, but another choice of orbitals often changes a share by 10 to 60% of itself, and typically moves a centre by 0.1 eV, or by 0.3 for an early metal's d and 0.7 for a metal's p."}, "notes": ["Our DFT code projects the states on free atoms' orbitals, made orthogonal by Löwdin's method, and our own script averages over energy, so counts and shares are approximate.", "A shell's centre is the mean energy of the middle 80% of its filled states, over all its element's atoms, and its marks are the means around their 10% and 90% points. Its count includes its share of the bonds, so a formally empty shell has one too.", "What a shell has below the lowest energy that is counted, as in the 2s bands of N, O and F, is left out, so its count can be short.", "Energies are from the Fermi level, and states are counted down to −12 eV. A shell may have gaps between its marks, so its centre is a mean and needn't be a level. Weight in a distant band can pull a mark far out, and the centre too.", "Densities of states are of both spins, and are converged to about 5%, except beside narrow peaks and in dips. Those at the Fermi level are averaged over about 0.1 eV, so beside a steep edge they take in its tail.", "The rest of the states lies in shells that aren't named, such as most elements' outer s, or in no orbital, as between the atoms. Most metals' empty p shells aren't projected on, so their neighbours' counts and shares take in part of that weight.", "The d shell of La is wide enough to take in part of the neighbours' states, so its weight in the filled states and at the Fermi level can be too high.", "The f shell of La is empty in the free atom, so its count is mixed in from other states, and its weight in the filled states and at the Fermi level depends much on the projection.", "These states are calculated without spin–orbit coupling, which would split Au 5d."], "values": {"filled_shells": {"La 5d": {"electrons_per_atom": 1.2, "centre_eV": -4.35, "lower_mark_eV": -5.8, "upper_mark_eV": -3.2}, "La 4f": {"electrons_per_atom": 0.2, "centre_eV": -3.49, "lower_mark_eV": -4.8, "upper_mark_eV": -2.7}, "Au 5d": {"electrons_per_atom": 9.1, "centre_eV": -5.31, "lower_mark_eV": -7.2, "upper_mark_eV": -2.5}, "O 2p": {"electrons_per_atom": 4.8, "centre_eV": -3.9, "lower_mark_eV": -6.0, "upper_mark_eV": -2.7}}, "states_at_the_fermi_level_per_eV_per_atom": 0.037, "mean_states_per_eV_per_atom_in_ranges_from_the_fermi_level": {"−1.5 to 0 eV": 0.032, "−0.3 to 0 eV": 0.035, "0 to 0.3 eV": 0.04, "0 to 1.5 eV": 0.086}, "shares_at_the_fermi_level_percent": {"O 2p": 45, "Au 5d": 42, "La 5d": 3, "La 4f": 2, "the rest": 8}, "states_at_the_fermi_level_per_eV_per_atom_of_its_element": {"La 5d": 0.003, "La 4f": 0.002, "Au 5d": 0.19, "O 2p": 0.029}}, "structure": {"cell": {"a": 13.228, "b": 4.251, "c": 9.275, "beta": 133.02}, "sites": [["La", "4i", 0.2493, 0, 0.8391], ["La", "4i", 0.4149, 0, 0.6107], ["Au", "2a", 0, 0, 0], ["O", "2b", 0, 0.5, 0], ["O", "4i", 0.0899, 0, 0.8854], ["O", "4i", 0.1994, 0, 0.5481], ["O", "4i", 0.3642, 0, 0.3037]], "relaxed_in": "r²SCAN", "starting_structure": "a calculated one from the Alexandria database"}, "ground_state": {"method": "r²SCAN", "program": "our DFT code", "energy_above_hull_meV_per_atom": 56, "magnetic_order": "none"}, "notes_on_the_results": {"notes": ["Within 1.5 eV of the Fermi level the density of states, per eV and atom and averaged over about 0.1 eV, is highest (0.17) at +1.40 eV. Within 1.5 eV of the Fermi level it is lowest (0.025) at +1.15 eV."]}, "run_times": {"this_property": ["Our DFT code, r²SCAN single point with density of states (12 atoms, 9×9×9 k-mesh, 17×17×17 k-mesh for the density of states): 1.9 min on 16 vCPUs (AMD EPYC)."]}}